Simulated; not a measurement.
{"film": "amorphous In–Ga–Zn oxide (In:Ga:Zn = 1:3:6)", "defect": "one added H", "method": "Plane-wave PAW DFT in VASP 6.6.1, with the potentials In_d, Ga_d_GW, Zn, O and H, at 450 eV, in a periodic amorphous cell of about 72 metal atoms, made self-consistent at the one k-point (¼, ¼, ¼). Each run begins with a rough one in PBEsol, which in a charged cell gives a BRMIX warning, as it starts from neutral atoms. Every run is a single point at a structure that r²SCAN relaxed in our DFT code, in a cell that a learned potential had quenched. A defect's structure is a minimum from a search about one site. It needn't be the lowest there, nor its charge the stable one. The cell has one defect for about 100 O, and a uniform background cancels any charge. Its O are matched to the perfect film's by the least movement, which also names any vacant site, and a distance from the defect is from the nearest of that site and its H. r²SCAN and LAK are meta-GGAs, and HSE06 is a screened hybrid. A quadrupole coupling, as NMR sees it, is C_Q = eQV_zz/h, where V_zz is the largest principal value in size of the electric field gradient at the nucleus, with the atoms at rest and no spin. η is that tensor's asymmetry, from 0 to 1, and near 1 the sign of C_Q means little. Q is 2.85783 for ²H, −25.58 for ¹⁷O, 772 for ¹¹⁵In, 107 for ⁷¹Ga and 122 for ⁶⁷Zn, in mb (Pyykkö, Mol. Phys. 116, 1328, 2018), the last good to 8%. The cores are frozen, so their polarisation is left out. The atoms described are any H, any hydroxyl's O, the nearest metal to any H on metal and, where electrons are trapped, the nearby metal or pair of metals whose spheres gain most s electrons in r²SCAN. Beside an H, those must also match the metals that hold the electrons in our DFT code. If that leaves no O or no metal, the most changed one is added, which is that within 4 Å whose 1s level the defect moves most, up or down. In, Ga and Zn count as bonded to O within 2.65, 2.35 and 2.5 Å, and to H within 2.45, 2.2 and 2.25, and H to O within 1.3.", "film's_making": "The film is modelled by 8 cubic, periodic and stoichiometric cells of 154 atoms, with no surface and no hydrogen of their own. A learned potential cooled each from a melt, at 10 K/ps from 1,900 to 700 K, at no pressure. r²SCAN relaxed the cells to zero pressure, though a cube keeps a shear stress of about 1 GPa, and aged them: it put a vacancy (neutral, and +2) or a proton at each O, or a hydride beside each metal atom, relaxed, undid that and relaxed again, and kept any form that was over 0.04 eV lower with no O–O or metal–metal bond. A wider search can still find lower ones. A sputtered or ALD film isn't made so, and its structure may differ.", "known_errors": "Against PySCF's r²SCAN with all electrons in 11 small molecules, the gradients at In, Ga and Zn were on average 10 to 12% too small with the usual potentials, and 2 to 4% with semicore ones, which free the next s and p shells. With either they were about 4% too small at O, and 3% too large at H. In four cells of amorphous InGaZnO₄, semicore potentials raised In's by 10%, Ga's by 9% and Zn's by 4%. No value here is corrected for that. In five defects' cells with the usual potentials, a cutoff of 600 eV or four k-points moved an element's in r²SCAN by under 1% on average. No larger cell was tried, and no second code has repeated a film.", "lab_check": "Against seven measured couplings of Zn, Ga and O in crystalline oxides and hydroxides, r²SCAN's median miss was 20%, which misses our bar of 15%, LAK's 20% and HSE06's 18%. r²SCAN's were 20 to 26% too small at three Ga, 43% at the one Zn, and up to 17% too large at three O. With semicore potentials, which we tried afterwards, its median miss was 18%. We found none at In or H, or in a film.", "series": "Quadrupole couplings: added H atoms in amorphous In–Ga–Zn oxide (In:Ga:Zn = 1:3:6)", "cell": {"name": "cell 3, site 112", "atoms_with_no_defect": "In7 Ga21 Zn42 O84", "side_Å": 12.53, "film's_density_g/cm³": 5.44}, "charge": "+1", "hydrogen_is": "a hydroxyl", "atoms_within_4_Å_of_the_defect_or_described_below,_by_their_numbers_in_this_cell,_xyz_in_Å": "H 154: 0.00 0.00 0.00; O 79: 0.83 0.05 -0.57; O 121: -1.25 0.14 1.07; Zn 33: 1.89 1.43 0.22; Ga 25: 1.42 -1.51 -1.38; Zn 66: -0.68 -1.27 2.21; Zn 31: -0.91 1.76 1.93; Zn 54: -1.41 -0.97 -2.28; O 122: 1.42 -2.59 0.16; O 102: 0.83 2.43 1.50; O 85: -1.30 0.97 -2.50; Zn 68: -2.97 -0.35 0.33; O 77: 1.13 -1.15 2.64; O 109: 0.13 -2.10 -2.51; O 112: -2.53 -1.92 -0.89; O 114: 1.25 2.69 -1.44; Ga 22: 0.29 1.79 -2.83; Ga 27: 2.36 -2.07 1.70; Zn 44: 0.14 3.67 -0.06; Zn 30: -2.56 2.27 -1.65; O 123: -1.71 3.47 -0.40; O 128: 3.03 -1.21 -2.18", "nuclei": [{"nucleus": "²H of atom 154", "is": "a hydroxyl's H", "neighbours_(and_how_many_O_each_metal_has)": "nearest O at 1.005 and 1.65 Å; its O has Ga at 1.86 Å (4 O), Zn at 1.91 Å (4 O)", "C_Q_MHz": {"r²SCAN": 0.181, "LAK": 0.179, "HSE06": 0.181}, "η": {"r²SCAN": 0.11, "LAK": 0.11, "HSE06": 0.11}}, {"nucleus": "¹⁷O of atom 79", "is": "a hydroxyl's O", "neighbours_(and_how_many_O_each_metal_has)": "Ga at 1.86 Å (4 O), Zn at 1.91 Å (4 O); H at 1.005 Å", "from_the_defect_Å": 1.0, "in_the_perfect_film": "Ga at 1.82 Å (4 O), Zn at 1.90 Å (4 O), Ga at 2.06 Å (5 O)", "moved_from_there_Å": 0.56, "in_the_perfect_film_in_r²SCAN": {"C_Q_MHz": 4.59, "η": 0.14}, "C_Q_MHz": {"r²SCAN": 5.83, "LAK": 5.7, "HSE06": 5.94}, "η": {"r²SCAN": 0.71, "LAK": 0.82, "HSE06": 0.7}}, {"nucleus": "⁶⁷Zn of atom 31", "is": "the most changed metal within 4 Å", "neighbours": "O at 1.86, 1.87 and 1.92 Å; nearest metal Zn at 2.96 Å", "from_the_defect_Å": 2.77, "in_the_perfect_film": "O at 1.83, 1.89 and 1.90 Å; nearest metal Zn at 2.96 Å", "moved_from_there_Å": 0.06, "in_the_perfect_film_in_r²SCAN": {"C_Q_MHz": 56.7, "η": 0.23}, "C_Q_MHz": {"r²SCAN": 53.0, "LAK": 53.9, "HSE06": 53.9}, "η": {"r²SCAN": 0.28, "LAK": 0.27, "HSE06": 0.31}}], "other_atoms_within_4_Å": {"columns": "the atom (and its neighbours), its distance from the defect in Å, C_Q in MHz in the perfect film in r²SCAN, the same here in r²SCAN, LAK and HSE06, and η here in r²SCAN", "rows": ["O 121 (Zn3) 1.65 5.01 2.65 2.48 2.73 0.49", "Zn 33 (4 O) 2.39 31.7 30.1 30.5 30.8 0.32", "Ga 25 (4 O) 2.49 14.3 15.1 15.2 15.9 0.54", "Zn 66 (3 O) 2.64 57.6 57.6 58.4 58.1 0.12", "Zn 54 (4 O) 2.85 33.9 29.8 30.4 30.1 0.37", "O 122 (Ga3) 2.95 5.63 5.53 5.22 5.74 0.24", "O 102 (InZn3) 2.97 3.05 3.04 2.82 3.13 0.11", "O 85 (GaZn2, was GaZn3) 2.98 2.51 3.82 3.55 3.99 0.68", "Zn 68 (4 O) 3.01 15.1 13.4 13.6 13.8 0.15", "O 77 (GaZn2) 3.09 3.82 3.87 3.61 4.02 0.73", "O 109 (GaZn2) 3.27 5.31 5.45 5.08 5.63 0.22", "O 112 (GaZn3) 3.30 2.57 2.61 2.43 2.72 0.80", "O 114 (Ga2Zn2) 3.30 3.79 3.49 3.31 3.60 0.57", "Ga 22 (4 O, was 5 O) 3.36 -6.5 11.4 11.4 11.9 0.95", "Ga 27 (4 O) 3.57 18.5 19.5 19.4 20.2 0.54", "Zn 44 (4 O) 3.68 25.3 24.1 24.8 24.8 0.93", "Zn 30 (4 O) 3.80 -15.8 -15.2 -15.4 -16.1 0.67", "O 123 (GaZn2) 3.89 5.25 5.02 4.63 5.20 0.08", "O 128 (InGaZn) 3.93 4.97 4.79 4.56 -4.93 0.97"]}, "run_times": ["r²SCAN ground state, with core levels and field gradients, in VASP, 2 runs (154 to 155 atoms): 355 to 480 s each on 16 vCPUs (AMD EPYC, Intel Xeon).", "LAK ground state, with core levels and field gradients, in VASP (155 atoms): 543 s on 16 vCPUs (Intel Xeon).", "HSE06 ground state, with core levels and field gradients, in VASP (155 atoms): 1,997 s on 16 vCPUs (Intel Xeon)."]}